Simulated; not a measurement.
{"formula": "KBS2", "space_group": "R-3c", "property": "Seebeck coefficient against doping and temperature", "of": {"carriers": "holes"}, "method": {"name": "Boltzmann equation at a constant relaxation time, on r²SCAN's bands with spin–orbit coupling", "program": "The DFT code and BoltzTraP2 26.3.1", "known_error": "In our only tests with gaps over 1 eV in r²SCAN, on three oxides and TiCoSb, whose gaps reach 2.2 eV, it fell short of all 14 measured coefficients, typically by a third."}, "notes": ["BoltzTraP2 interpolated the bands from 82 k-points that symmetry leaves distinct, and misses further points near the edges by about 2 meV.", "Each mass is that of one parabolic band with as many holes and the same conductivity or Seebeck coefficient.", "The values without an axis are for grains of all orientations side by side.", "While one sign of carrier conducts, the coefficient depends on how the relaxation time changes with energy, and not on its length. The second set of values has scattering in proportion to the density of states, which in doped crystals missed measurements by more, nearly always falling short, and sometimes had the wrong sign.", "The highest power factor is sought among the dopings of 10¹⁷ to 10²¹ per cm³ that give the coefficient the carriers' own sign, and leave the Fermi level within 0.5 eV of the gap.", "Doping only moves the Fermi level in the static crystal's bands, which is crude at 10²¹ per cm³. Phonon drag and polarons are left out, and whether the crystal can be so doped or so heated isn't calculated.", "The remaining notes are on the crystal's structure and ground state.", "The gap in r²SCAN is typically 20 to 30% too narrow, by our tests."], "values": {"net_doping_per_cm3": [1e+18, 1e+19, 1e+20, 1e+21], "seebeck_coefficient_microvolt_per_K": {"300 K": [547, 351, 167, 34], "600 K": [640, 442, 248, 80], "900 K": [691, 493, 297, 113]}, "seebeck_coefficient_with_scattering_by_density_of_states_microvolt_per_K": {"300 K": [487, 291, 114, -31], "600 K": [578, 380, 187, 16], "900 K": [634, 436, 240, 58]}, "seebeck_coefficient_by_axis_microvolt_per_K": {"a": {"300 K": [548, 351, 168, 33], "600 K": [640, 442, 248, 79], "900 K": [691, 492, 296, 111]}, "c": {"300 K": [540, 344, 160, 54], "600 K": [640, 442, 250, 95], "900 K": [701, 503, 308, 131]}}, "conductivity_over_relaxation_time_1e18_per_ohm_m_s": {"300 K": [0.021, 0.21, 2.0, 12], "600 K": [0.015, 0.15, 1.5, 9.0], "900 K": [0.01, 0.1, 0.99, 6.9]}, "conductivity_over_relaxation_time_by_axis_1e18_per_ohm_m_s": {"a": {"300 K": [0.029, 0.29, 2.8, 16], "600 K": [0.021, 0.21, 2.0, 12], "900 K": [0.014, 0.14, 1.4, 9.5]}, "c": {"300 K": [0.0055, 0.055, 0.51, 2.8], "600 K": [0.0038, 0.038, 0.36, 2.3], "900 K": [0.0026, 0.026, 0.25, 1.8]}}, "fermi_level_below_the_valence_band_top_eV": {"300 K": [-0.1, -0.04, 0.04, 0.17], "600 K": [-0.27, -0.15, -0.02, 0.14], "900 K": [-0.47, -0.29, -0.11, 0.1]}, "conductivity_mass_in_electron_masses": {"300 K": [1.3, 1.3, 1.4, 2.4], "600 K": [1.8, 1.8, 1.9, 3.1], "900 K": [2.7, 2.7, 2.9, 4.1]}, "seebeck_mass_in_electron_masses": {"300 K": [1.5, 1.5, 1.5, 1.2], "600 K": [1.6, 1.6, 1.6, 1.4], "900 K": [1.5, 1.5, 1.5, 1.4]}, "highest_power_factor_over_relaxation_time_1e10_W_per_m_K2_s": {"300 K": 5.8, "600 K": 10, "900 K": 12}, "doping_at_that_power_factor_per_cm3": {"300 K": 1e+20, "600 K": 3e+20, "900 K": 4e+20}, "seebeck_coefficient_at_that_power_factor_microvolt_per_K": {"300 K": 146, "600 K": 176, "900 K": 190}, "gap_of_these_bands_eV": 3.06}, "structure": {"cell": {"a": 15.622, "c": 8.484}, "sites": [["K", "18e", 0.4509, 0, 0.25], ["B", "18e", 0.1152, 0, 0.25], ["S", "18e", 0.2285, 0, 0.25], ["S", "18e", 0.8806, 0, 0.25]], "relaxed_in": "r²SCAN", "starting_structure": "a measured one from the Crystallography Open Database"}, "ground_state": {"method": "r²SCAN", "program": "dft", "energy_above_hull_meV_per_atom": 0, "magnetic_order": "none"}, "notes_on_the_results": {"notes": ["The bands have a gap of 3.06 eV, against a gap of 3.06 eV without spin–orbit coupling.", "Within 0.3 eV of their top, the valence bands have maxima at Γ (one valley) and at Γ (one valley, 0.19 eV lower)."]}, "run_times": {"this_property": ["r²SCAN+SOC single point with band energies, 3 runs (24 atoms, 3×3×3 k-mesh): from 22 s (bands at 20 k-points) to 78 s (bands at 76 k-points) on 16 vCPUs, summing to 2.0 min.", "BoltzTraP2, band interpolation and Boltzmann transport (24 atoms, 16 bands, 82 irreducible k-points): 4 s on 4 vCPUs (AMD EPYC).", "BoltzTraP2, band interpolation and search for valleys (24 atoms, 16 bands, 82 irreducible k-points): 2 s on 4 vCPUs (AMD EPYC).", "Together these used 33 vCPU-minutes."]}}